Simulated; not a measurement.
{"formula": "PdCuAu5", "space_group": "Cmmm", "property": "Bader charges", "method": {"name": "r²SCAN, with Bader's analysis of the density", "program": "our DFT code", "known_error": "In our tests on over 100 crystals, our DFT code's and VASP's mean charges of an element differed by 0.01 e in the median, and by about 0.3 e at most, in perchlorates, where our DFT code's match a calculation with all the electrons."}, "notes": ["A Bader charge is not an oxidation state: in a salt it's usually smaller, and in an alloy it also counts how the atoms share the space.", "Our own script averages the atoms' charges, and gives any maximum of the density on a bond between two like atoms of a non-metal or metalloid to those atoms.", "Electrons between the atoms, as in an electride, count as an atom's unless the density has a maximum there.", "The values leave out spin–orbit coupling."], "values": {"mean_charges_e": {"Pd": 0.07, "Cu": 0.44, "Au": -0.1}, "mean_basin_volumes_Å3": {"Pd": 16.2, "Cu": 12.5, "Au": 19.1}}, "structure": {"cell": {"a": 5.624, "b": 7.717, "c": 5.733}, "sites": [["Pd", "2a", 0, 0, 0], ["Cu", "2c", 0.5, 0, 0.5], ["Au", "2d", 0, 0, 0.5], ["Au", "8m", 0.25, 0.25, 0.2442]], "relaxed_in": "r²SCAN", "starting_structure": "a calculated one from the Alexandria database"}, "ground_state": {"method": "r²SCAN", "program": "our DFT code", "energy_above_hull_meV_per_atom": 101, "magnetic_order": "none"}, "run_times": {"this_property": ["Our DFT code, r²SCAN single point with Bader charges (7 atoms, 810 k-points): 59 s on 4 vCPUs (Intel Xeon)."]}}